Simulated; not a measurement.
{"formula": "Hf3AlN", "space_group": "Cmcm", "property": "optical response and colour of a metal", "method": {"name": "r²SCAN", "program": "dft", "known_error": "In our tests on 21 metals, its reflectance near 633 nm missed the measured one by 4 percentage points in the median, but by 19 to 28 in copper, TiN and AuAl₂, and in an earlier test by 38 in VN."}, "notes": ["The spectrum is that of independent particles, without local fields or spin–orbit coupling. The free electrons' damping isn't calculated, but taken as 0.1 eV. The transitions between bands are smeared by 0.1 eV, and their lifetimes, which would smooth peaks and dips, are left out.", "A reflectance is a flat surface's at normal incidence, and the colour is that of its mirror reflection in daylight. They and ε are means over polarisations. The film is free-standing and has that mean ε, and the sunlight is AM1.5G. The sphere is far smaller than the wavelength, and a value for a range is a mean over photon energy.", "The lowest plasmon is taken as the first energy at which ε₁ rises through zero with an ε₂ under 2, or under 5 if that zero is sharp. The strongest peak of energy loss can lie far higher. Over 8 eV ε₁ often grazes zero, so the plasmon can be many eV wide, and another zero could have counted. Its energy hasn't been tested against measurement."], "structure": {"cell": {"a": 3.308, "b": 11.345, "c": 8.857}, "sites": [["Hf", "4c", 0, 0.0434, 0.25], ["Hf", "8f", 0, 0.3714, 0.0421], ["Al", "4c", 0, 0.7469, 0.25], ["N", "4a", 0, 0, 0]], "relaxed_in": "r²SCAN", "starting_structure": "a calculated one from the Materials Project"}, "values": {"unscreened_plasma_energy_of_free_electrons_eV": 3.96, "least_unscreened_plasma_energy_over_polarisations_eV": 1.87, "polarisation_of_plasmon_and_onset": "along a", "lowest_plasmon_eV": 16.44, "interband_onset_eV": null, "reflectance_percent": {"450 nm": 45, "550 nm": 48, "633 nm": 49, "650 nm": 49}, "permittivity_at_633_nm": {"ε1": 4.9, "ε2": 19}, "interband_ε2": {"0.5 eV": 30, "0.75 eV": 27, "1 eV": 19, "1.25 eV": 14, "1.5 eV": 15, "2 eV": 18, "3 eV": 12, "5 eV": 7.4}, "colour_CIELAB": {"L*": 75, "a*": 0, "b*": 3, "C*": 3}, "sunlight_absorbed_by_an_opaque_piece_percent": 48, "daylight_through_a_10_nm_film_percent": 26, "width_of_hyperbolic_range_eV": 0.0, "absorption_of_a_small_sphere_in_water_um2_per_um3": {"400 to 700 nm": 16, "700 to 1350 nm": 6.6}, "mean_interband_ε2_from_800_to_2500_nm": 20}, "ground_state": {"method": "r²SCAN", "program": "dft", "energy_above_hull_meV_per_atom": 0, "magnetic_order": "none"}, "notes_on_the_results": {"notes": ["The DFT code found the electrons' ground state again for the spectrum, with its own PAW datasets, at the structure that an earlier build had relaxed. The spectrum's ε₁ includes, at each photon energy, the part from the empty bands above those that are summed, and from the atoms' cores where their datasets allow that.", "The free electrons' plasma energy is 3.96 eV (5.7 along a, 1.9 along b and 3.4 along c). The plasmon is given for light polarised along a, where the crystal conducts best. That polarisation's ε₁ first rises through zero at 1.66 eV, but with an ε₂ of 12 that is too damped to count as a plasmon. The lowest zero that is sharp, or has little loss, is the plasmon at 16.44 eV.", "Up to 8 eV, the mean ε₂ of the transitions between bands has a local peak of 18 at 1.9 eV. For light polarised along a, the ε₂ of the transitions between bands is already over 1 at 0.3 eV, the lowest energy that is looked at, so no onset is given. A clear window, in which it stays under 1 just above the plasmon, is looked for only where the plasmon lies under 5 eV.", "At 633 nm, depending on the polarisation, it reflects 45% along a, 50% along b and 53% along c, a contrast of 8 points.", "The absorption of a small sphere of it in water has no strong, clear peak between 0.5 and 5 eV, but rises to 57 μm² per μm³ by 5 eV. The sphere's plasmon needs ε₁ near −3.5 and a small ε₂.", "From 3.90 eV to 5.94 eV, ε₁ is negative for one polarisation and positive for another, and that is the widest of several such stretches. But to count as hyperbolic it has to be larger in size than ε₂ in both, and no such range is 0.05 eV wide. Within that stretch it comes nearest at 5.52 eV, where ε is 1.3 + 7.4i along a, −1.1 + 6.7i along b and 1.4 + 6.8i along c.", "ε₁ only grazes zero at the plasmon of 16.44 eV, so a small change in ε₁ would remove that crossing. At energies just above the plasmon it stays under 0.01, and it turns negative again at 16.49 eV. Its widest positive stretch after that is from 18.62 eV to the spectrum's end, at 24.00 eV."]}, "run_times": {"this_property": ["r²SCAN single point with independent-particle optics (10 atoms, 432 k-points, 82 empty bands, k·p interpolation between 216 of the k-points): 1.9 min on 16 vCPUs (Intel Xeon)."]}}